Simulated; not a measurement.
{"formula": "Y2CoIr3Ge4", "space_group": "P-4m2", "property": "magnetic ground state among collinear orders", "method": {"name": "r²SCAN", "program": "dft", "known_error": "On metals of V to Ni other than oxides and halides in our tests, it told rightly whether a magnet has a net moment or is an antiferromagnet in 82 of 96, made strong magnets' net moments 14% too large on average, and gave moments to 13 of 22 that have no magnetic order. Its competing phases and elements may have used any of our builds. Put on one zero, their energies agreed within 0.13 meV per atom in nine of ten, but about one magnetic run in fifty ended in another state."}, "notes": ["The moments are spins alone, and a site's is that within a sphere whose radius is about 0.4 of its atom's shortest bond.", "The values with spin–orbit coupling rest on a further run, with no atom moved and the spins started along c. All the others leave it out.", "r²SCAN puts the magnetic metals Cr, Fe and Co too low in energy beside many of their compounds, so one that has been made can seem unstable, most of all where that element is among its competing phases.", "Plain r²SCAN's moments in the antiferromagnetic metals that we tested were about right where the measured ones are large, but 1 to 2 μB too high where those are about 2 μB or less. Plain r²SCAN also gives moments, small or large, to many metals that have no magnetic order."], "caution": "Some of these results are doubtful; see the notes after them.", "values": {"magnetic_order": "antiferromagnetic", "kind_of_order_is_decided_in_this_method": true, "net_moment_μB_per_formula_unit": 0.0, "site_moments_μB": {"Co": [0.98, -0.98]}, "with_spin_orbit": {"sizes_of_spin_moments_μB": {"Co": 0.97}}, "without_it_on_the_same_k_points": {"sizes_of_spin_moments_μB": {"Co": 0.98}}, "list_of_orders": [{"order": "the ground state's order (spins opposed in half of the Co–Co pairs at 4.13 Å and half at 10.15 Å)", "energy_meV_per_magnetic_atom": -23}, {"order": "spins opposed in half of the Co–Co pairs at 4.13 Å and all at 10.15 Å", "energy_meV_per_magnetic_atom": -20}, {"order": "spins opposed in half of the Co–Co pairs at 4.13 Å and none at 10.15 Å", "energy_meV_per_magnetic_atom": -17.8}, {"order": "no moments", "energy_meV_per_magnetic_atom": 0}]}, "structure": {"cell": {"a": 4.15, "c": 10.102}, "sites": [["Y", "2g", 0, 0.5, 0.2483], ["Co", "1a", 0, 0, 0], ["Ir", "1b", 0.5, 0.5, 0], ["Ir", "2g", 0, 0.5, 0.6323], ["Ge", "1c", 0.5, 0.5, 0.5], ["Ge", "1d", 0, 0, 0.5], ["Ge", "2g", 0, 0.5, 0.8723]], "relaxed_in": "r²SCAN", "starting_structure": "a calculated one from the Alexandria database"}, "ground_state": {"method": "r²SCAN", "program": "dft", "energy_above_hull_meV_per_atom": 53}, "notes_on_the_results": {"notes": ["By their coarse meshes of k-points, the list's energies can be several meV off.", "Spins are opposed in half of the Co–Co pairs at 4.15 Å and in all at 5.87 Å. Only some starts reach its moments, and DFT often gives such a metal moments that the real one lacks, so this one's may not be real.", "This is the lowest state found from ten collinear starts. The list's distances and energies, per Co, are from rougher runs with fewer k-points, on the structure relaxed from parallel spins. With the two compared states relaxed and with the full k-points, this state lies 24 meV per Co below the state without moments."]}}